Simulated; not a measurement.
{"formula": "Fe9ZnSi2", "space_group": "I4/mmm", "property": "relaxed structure and formation energy", "method": {"name": "r²SCAN", "program": "dft", "known_error": "On magnetic metals in our tests, it missed measured formation enthalpies by 0.08 eV per atom and volumes by 2% on average. Its competing phases and elements may have used any of our builds. Put on one zero, their energies agreed within 0.13 meV per atom in nine of ten, but about one magnetic run in fifty ended in another state."}, "notes": ["A learned potential took the relaxation's first steps, and DFT finished it. No distortion of lower symmetry was looked for, except any that an order of spins or orbitals brings, so the crystal may be unstable against one.", "The hull is built from a list of measured and predicted phases of these elements, in the same method. Most of those were relaxed by a learned potential and then loosely by DFT, which in a few left the potential's cell as it was.", "In our tests the cohesive energies of 22 transition metals missed by 0.4 eV per atom on average, and a compound carries its elements' errors in proportion.", "The states at the Fermi level are averaged over about 0.1 eV.", "A label such as Fe1 counts that element's sites, in the structure's order.", "The formation energy is relative to ferromagnetic bcc Fe, hcp Zn and diamond Si.", "Our list of phases has no other structure of this formula, so none was compared.", "r²SCAN puts the magnetic metals Cr, Fe and Co too low in energy beside many of their compounds, so one that has been made can seem unstable, most of all where that element is among its competing phases. In our tests, the formation energies of CoSb, Co₂P, Zr₂Co, HfCo₂, FeGe, FeSi and Cr₃Si lay about 0.1 to 0.2 eV per atom above measured ones, but those of Pt's alloys with Cr or Fe (CrPt₃, FePt, FePt₃ and Fe₃Pt) lay about as far below.", "r²SCAN can give a metal moments that are too large, or that the real one lacks, and can choose the wrong order."], "values": {"formation_energy_eV_per_atom": -0.121, "energy_above_hull_meV_per_atom": 36, "cohesive_energy_eV_per_atom": 4.52, "band_gap_eV": 0.0, "states_at_fermi_level_per_eV_per_atom": 0.58, "unenhanced_sommerfeld_coefficient_mJ_per_K2_per_mol_of_atoms": 1.38, "density_g_per_cm3": 7.48, "volume_Å3_per_atom": 11.54, "magnetic_order": "ferromagnetic", "kind_of_order_is_decided_in_this_method": true, "net_moment_μB_per_formula_unit": 21.49, "dimensions_of_bonding": 3, "is_polar": false, "nearest_neighbours_Å": {"Fe–Fe": 2.43, "Fe–Si": 2.44, "Fe–Zn": 2.53}, "neighbours": {"Fe1": "8 Fe at 2.53 Å and 4 Zn at 2.71 Å [cuboctahedron]", "Fe2": "8 Fe (4 at 2.43 and 4 at 2.71 Å) and 4 Si at 2.44 Å", "Fe3": "8 Fe (4 at 2.43 and 4 at 2.49 Å) and 4 Si at 2.71 Å", "Fe4": "2 Si at 2.48 Å, 8 Fe (2 at 2.49, 2 at 2.53 and 4 at 2.71 Å) and 2 Zn at 2.53 Å", "Zn": "12 Fe (8 at 2.53 and 4 at 2.71 Å) [cuboctahedron]", "Si": "12 Fe (4 at 2.44, 4 at 2.48 and 4 at 2.71 Å)"}, "shortest_distances_of_other_pairs_Å": {"Zn–Zn": 3.83, "Si–Si": 3.83}, "lowest_mixture_of_other_formulas": [{"formula": "Fe13Si2", "space_group": "C2/m", "share_of_atoms": 0.456, "formation_energy_eV_per_atom": -0.133, "structure_is_by_analogy": true}, {"formula": "Fe3Si", "space_group": "Pm-3n", "share_of_atoms": 0.423, "formation_energy_eV_per_atom": -0.217, "structure_is_from": "our own calculations"}, {"formula": "Fe4Zn9", "space_group": "I-43m", "share_of_atoms": 0.12, "formation_energy_eV_per_atom": -0.031, "structure_is_from": "the Materials Project"}], "energy_above_that_mixture_meV_per_atom": 36}, "structure": {"cell": {"a": 3.828, "c": 18.911}, "sites": [["Fe", "2a", 0, 0, 0], ["Fe", "4d", 0, 0.5, 0.25], ["Fe", "4e", 0, 0, 0.329], ["Fe", "8g", 0, 0.5, 0.0871], ["Zn", "2b", 0, 0, 0.5], ["Si", "4e", 0, 0, 0.1703]], "relaxed_in": "r²SCAN", "before_relaxation": {"source": "a calculated one, made by putting other elements into a structure from the Materials Project or the Crystallography Open Database and relaxing it with the learned potential PET-OMat", "space_group": "I4/mmm", "cell": {"a": 3.956, "c": 17.24}, "sites": [["Fe", "2a", 0, 0, 0], ["Fe", "4d", 0, 0.5, 0.25], ["Fe", "4e", 0, 0, 0.3319], ["Fe", "8g", 0, 0.5, 0.0877], ["Zn", "2b", 0, 0, 0.5], ["Si", "4e", 0, 0, 0.1696]]}}, "notes_on_the_results": {"notes": ["The Fe₃Si in the mixture lies 15 meV per atom below a measured form, which is in space group Fm-3m (COD 9015475)."]}, "run_times": {"relaxation_and_ground_state": ["The learned potential PET-OMat, first guess at the structure, which DFT may not use (12 atoms): 10 s on 4 vCPUs (AMD EPYC).", "r²SCAN single point, 43 runs: from 8 s (12 atoms, 324 k-points, light settings) to 2.5 min (48 atoms, 100 k-points, spin-polarised, light settings) on 4 vCPUs, summing to 29 min.", "r²SCAN relaxation, 7 runs (spin-polarised): from 58 s (12 atoms, 400 k-points, 5 steps) to 2.7 min (24 atoms, 144 k-points, 7 steps) on 4 vCPUs (Intel Xeon), summing to 11 min.", "r²SCAN relaxation, 4 runs (spin-polarised): from 12 s (12 atoms, 256 k-points, 5 steps) to 31 s (12 atoms, 400 k-points, 7 steps) on 16 vCPUs (AMD EPYC), summing to 87 s.", "r²SCAN relaxation (24 atoms, 144 k-points, spin-polarised, 13 steps): 8 s on one H100 GPU.", "r²SCAN single point (12 atoms, 288 k-points, spin-polarised, light settings): 30 s on 4 vCPUs (AMD EPYC 9R45).", "r²SCAN single point with band energies (12 atoms, 675 k-points, bands at 157 k-points, spin-polarised): 2.3 min on 4 vCPUs (Intel Xeon Platinum 8259CL).", "Together these used 3.3 vCPU-hours and 8 s of an H100."]}}